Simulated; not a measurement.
{"material": "Hf0.5Zr0.5O2, as a (111) film at 0% biaxial strain", "series": ["Hf0.5Zr0.5O2, in a cell of 32 formula units, as a film at 0% strain: the film's plane changes", "Fluorite oxides, in a cell of 32 formula units, as a (111) film at 0% strain: the host changes", "Hf0.5Zr0.5O2, in a cell of 32 formula units, as a (111) film: the strain changes"], "method": "Plane-wave PAW DFT in our DFT code, with static nuclei, in a neutral periodic cell of 32 formula units, Hf16Zr16O64. Structures were searched with the learned potential PET-MAD, which also proposed the steps, and relaxed on r²SCAN+rVV10's forces at the k-point (¼, ¼, ¼). Values in r²SCAN, PBEsol and LDA are each relaxed again in that functional, on its own lattice, and HSE06's are single points on the r²SCAN+rVV10 structures. Energies, gaps and charges are taken on four k-points that include Γ, after a search for lower electronic states, which also tries spin in the main method, and in the others if the gap is narrow. A gap is between the last filled and the first empty level there, a defect's included. The smooth cutoff is centred at 570 eV, or 510 eV in HSE06. The film is a bulk cell with no surfaces, whose plane is held at this strain from the same composition's stress-free polar phase (positive is tensile). It can stretch and shear out of that plane. The polar phase's long axis is a, its polar and spacer layers alternate along b, and its polar axis is c. Space groups are those of the pure oxides. Each phase was tested for a plateau by relaxing its atoms further, towards 0.001 eV/Å, and then its cell if they moved, and any fall of over 0.5 meV per formula unit was kept. The cations are in one fixed quasi-random arrangement. Coordinations are Hoppe's effective ones, with their weighted bond lengths. Each rival phase is clamped to the same plane, in the lowest of the orientations that fit it best. The polar phase has the film's named orientation, and is listed again in its own lowest one, which is the fair match for its rivals. Lattices are in the first one's axes. The other methods keep the main one's orientations, which needn't be their lowest, as the functionals differ in how far they favour a denser one. A phase that wasn't found may last in an orientation that fits less well. Two cells' levels are lined up by the mean electrostatic potential at their O atoms. There is no vibrational, surface or interface energy.", "known_errors": ["The checks against measurements give mean differences, for r²SCAN+rVV10 unless another method is named. Our marks were set beforehand. A value's is in brackets, and changes between compositions or stresses have to be within 50% of their size, with 80% going the right way.", "The polar phase's lattice constants, against measured ones of HfO2 with Ce, Y or Zr and of ZrO2: 0.6% off on 16 values (mark 1%). This met our marks.", "The HSE06 gap, against a film of Hf0.5Zr0.5O2: 6% too high on 1 value (mark 10%). This met our marks.", "The tetragonal phase's energy over the monoclinic's at 0 K, against the heats of that change in hot HfO2 and ZrO2: 28% too high on 2 values (mark 30%); the change is 98% off. This missed our marks.", "Whether the dopants with which one lab found a high remanent polarisation (Y, La, Sr, Ba, Nd, Sm and Er) favour polar over monoclinic HfO2, at 6.25%, more than those with a low one (Al, Ga, In, Mg, Co and Ni): 42 of 42 pairs go the right way. This met our marks. The order within either group wasn't tested.", "Which way HfO2's phases move with more Y, Sr, Ba, Mg or Ce, against experiment: 5 of 6 go the right way. This met our marks. The wrong one is Mg's.", "Other dopants weren't checked, nor the effects of vacancies or strain.", "VASP's r²SCAN+rVV10 differs by 6% on 23 energies (of 36 meV per formula unit on average).", "In undoped crystals, on 33 energies (of 47 meV per formula unit on average), the differences from the RPA are 6% for r²SCAN+rVV10, 33% for r²SCAN, 13% for PBEsol, 35% for LDA and 50% for HSE06.", "A doped cell's stress-free phases are searched twice, the second time harder. So a lower form may remain.", "Another quasi-random arrangement of the dopants changed 84 energies between phases by 24% on average, and 28 meV per formula unit at most."], "doubts": ["Some of these results are doubtful; see the notes after them."], "energy_over_the_polar_phase_meV_per_formula_unit": {"monoclinic (P2₁/c)": {"r²SCAN+rVV10": 47.4, "r²SCAN": 26.6, "PBEsol": 36.9, "LDA": 59.2, "HSE06": 13.2, "methods_agree_on_the_sign": "yes"}, "antipolar orthorhombic (Pbca)": {"r²SCAN+rVV10": -16.1, "r²SCAN": -12.3, "PBEsol": -13.4, "LDA": -15.3, "HSE06": -10.3, "methods_agree_on_the_sign": "yes"}, "tetragonal (P4₂/nmc)": {"r²SCAN+rVV10": 54.5, "r²SCAN": 56.8, "PBEsol": 51.3, "LDA": 40.9, "HSE06": 54.7, "methods_agree_on_the_sign": "yes"}, "best-oriented polar": {"r²SCAN+rVV10": 0.0, "r²SCAN": 0.0, "PBEsol": 0.0, "LDA": 0.0, "HSE06": 0.0, "methods_agree_on_the_sign": "too close to tell"}}, "lowest_of_these": {"r²SCAN+rVV10": "antipolar", "r²SCAN": "antipolar", "PBEsol": "antipolar", "LDA": "antipolar", "HSE06": "antipolar"}, "changes": {"from": "Hf0.5Zr0.5O2, stress-free", "the monoclinic (P2₁/c) phase's energy over that of the polar phase in the film's named orientation, in meV per formula unit": {"r²SCAN+rVV10": 86.3, "r²SCAN": 82.3, "PBEsol": 93.3, "LDA": 103.4, "HSE06": 78.8, "methods_agree_on_the_sign": "yes"}, "the antipolar orthorhombic (Pbca) phase's energy over that of the polar phase in the film's named orientation, in meV per formula unit": {"r²SCAN+rVV10": 0.7, "r²SCAN": 0.7, "PBEsol": 0.6, "LDA": 0.6, "HSE06": 0.2, "methods_agree_on_the_sign": "too close to tell"}, "the tetragonal (P4₂/nmc) phase's energy over that of the polar phase in the film's named orientation, in meV per formula unit": {"r²SCAN+rVV10": 0.6, "r²SCAN": 0.4, "PBEsol": 0.8, "LDA": 1.7, "HSE06": 0.5, "methods_agree_on_the_sign": "too close to tell"}, "the polar phase's gap, in eV": {"r²SCAN+rVV10": 0.0, "r²SCAN": 0.0, "PBEsol": 0.0, "LDA": 0.01, "HSE06": 0.0, "methods_agree_on_the_sign": "too close to tell"}, "the polar phase's last filled and first empty levels, in eV": {"HSE06": [0.0, 0.0]}}, "phases": {"polar orthorhombic (Pca2₁)": {"search": "PET-MAD relaxed 1 start, of which 1 kept this phase, and r²SCAN+rVV10 refined 1.", "r²SCAN+rVV10": {"a_b_c_A": [5.249, 5.041, 5.063], "volume_per_cation_site_A3": 33.5, "by_element": {"Hf": {"coordination": 6.8, "bond_A": 2.133, "bader_charge_e": 2.73}, "Zr": {"coordination": 6.8, "bond_A": 2.145, "bader_charge_e": 2.69}, "O": {"coordination": 3.4, "bond_A": 2.138, "bader_charge_e": -1.36}}, "mean_anion_shifts_from_fluorite_A": {"tetragonal_along_a": 0.354, "polar_along_c": 0.287, "antipolar_along_c": 0.283}, "mean_stress_in_the_plane_GPa": 0.0}, "r²SCAN": {"a_b_c_A": [5.265, 5.052, 5.078]}, "PBEsol": {"a_b_c_A": [5.241, 5.035, 5.056]}, "LDA": {"a_b_c_A": [5.197, 4.998, 5.014]}, "gap_eV": {"r²SCAN+rVV10": 4.58, "r²SCAN": 4.58, "PBEsol": 4.03, "LDA": 4.06, "HSE06": 5.72}}, "monoclinic (P2₁/c)": {"search": "PET-MAD relaxed 2 starts, of which 2 kept this phase, and r²SCAN+rVV10 refined 2.", "r²SCAN+rVV10": {"a_b_c_A": [5.072, 5.179, 5.398], "angles_deg": [84.9, 88.3, 90.5], "volume_per_cation_site_A3": 35.29, "by_element": {"Hf": {"coordination": 6.3, "bond_A": 2.118, "bader_charge_e": 2.73}, "Zr": {"coordination": 6.2, "bond_A": 2.129, "bader_charge_e": 2.69}, "O": {"coordination": 3.2, "bond_A": 2.127, "bader_charge_e": -1.36}}, "mean_stress_in_the_plane_GPa": 3.1}, "r²SCAN": {"a_b_c_A": [5.085, 5.191, 5.419], "angles_deg": [84.9, 88.2, 90.5]}, "PBEsol": {"a_b_c_A": [5.071, 5.174, 5.393], "angles_deg": [84.9, 88.2, 90.4]}, "LDA": {"a_b_c_A": [5.03, 5.137, 5.339], "angles_deg": [85.0, 88.2, 90.3]}, "gap_eV": {"r²SCAN+rVV10": 4.85, "r²SCAN": 4.82, "PBEsol": 4.24, "LDA": 4.29, "HSE06": 5.99}, "last_filled_and_first_empty_levels'_shifts_from_the_polar_phase_eV": {"HSE06": [-0.19, 0.08]}}, "antipolar orthorhombic (Pbca)": {"search": "PET-MAD relaxed 3 starts, of which 3 kept this phase, and r²SCAN+rVV10 refined 2.", "r²SCAN+rVV10": {"a_b_c_A": [5.243, 5.023, 5.066], "angles_deg": [90.2, 90.0, 90.3], "volume_per_cation_site_A3": 33.35, "by_element": {"Hf": {"coordination": 6.9, "bond_A": 2.138, "bader_charge_e": 2.73}, "Zr": {"coordination": 6.8, "bond_A": 2.15, "bader_charge_e": 2.69}, "O": {"coordination": 3.5, "bond_A": 2.142, "bader_charge_e": -1.36}}, "mean_stress_in_the_plane_GPa": 1.0}, "r²SCAN": {"a_b_c_A": [5.255, 5.035, 5.081], "angles_deg": [90.1, 90.1, 90.3]}, "PBEsol": {"a_b_c_A": [5.236, 5.017, 5.058], "angles_deg": [90.2, 90.0, 90.3]}, "LDA": {"a_b_c_A": [5.195, 4.979, 5.016], "angles_deg": [90.2, 90.0, 90.2]}, "gap_eV": {"r²SCAN+rVV10": 4.52, "r²SCAN": 4.49, "PBEsol": 3.95, "LDA": 3.99, "HSE06": 5.65}, "last_filled_and_first_empty_levels'_shifts_from_the_polar_phase_eV": {"HSE06": [-0.12, -0.19]}}, "tetragonal (P4₂/nmc)": {"search": "PET-MAD relaxed 3 starts, of which 3 kept this phase, and r²SCAN+rVV10 refined 3.", "r²SCAN+rVV10": {"a_b_c_A": [5.199, 5.062, 5.063], "angles_deg": [89.7, 90.6, 90.3], "volume_per_cation_site_A3": 33.31, "by_element": {"Hf": {"coordination": 6.6, "bond_A": 2.139, "bader_charge_e": 2.74}, "Zr": {"coordination": 6.6, "bond_A": 2.153, "bader_charge_e": 2.7}, "O": {"coordination": 3.3, "bond_A": 2.146, "bader_charge_e": -1.36}}, "mean_stress_in_the_plane_GPa": 0.1}, "r²SCAN": {"a_b_c_A": [5.22, 5.073, 5.075], "angles_deg": [89.8, 90.6, 90.3]}, "PBEsol": {"a_b_c_A": [5.184, 5.055, 5.056], "angles_deg": [89.8, 90.7, 90.4]}, "LDA": {"a_b_c_A": [5.123, 5.016, 5.018], "angles_deg": [89.7, 90.8, 90.6]}, "gap_eV": {"r²SCAN+rVV10": 4.83, "r²SCAN": 4.83, "PBEsol": 4.24, "LDA": 4.17, "HSE06": 5.95}, "last_filled_and_first_empty_levels'_shifts_from_the_polar_phase_eV": {"HSE06": [-0.18, 0.04]}}, "non-polar orthorhombic (Pbcn)": {"search": "PET-MAD relaxed 2 starts, of which 0 kept this phase, and r²SCAN+rVV10 refined 1.", "not_found": "In r²SCAN+rVV10 it relaxed to a structure nearer to the monoclinic phase. It ended 0.17 Å rms from the pure monoclinic phase, with 0 atoms over 0.7 Å from its sites, and 35% of the way to the Pbcn phase. That end lies at +47.4 meV per formula unit from the polar phase."}, "best-oriented polar": {"search": "PET-MAD relaxed 5 starts, of which 5 kept this phase, and r²SCAN+rVV10 refined 2.", "r²SCAN+rVV10": {"a_b_c_A": [5.249, 5.041, 5.063], "volume_per_cation_site_A3": 33.5, "by_element": {"Hf": {"coordination": 6.8, "bond_A": 2.133, "bader_charge_e": 2.73}, "Zr": {"coordination": 6.8, "bond_A": 2.145, "bader_charge_e": 2.69}, "O": {"coordination": 3.4, "bond_A": 2.138, "bader_charge_e": -1.36}}, "mean_stress_in_the_plane_GPa": 0.0}, "r²SCAN": {"a_b_c_A": [5.265, 5.052, 5.078]}, "PBEsol": {"a_b_c_A": [5.241, 5.035, 5.056]}, "LDA": {"a_b_c_A": [5.197, 4.998, 5.014]}, "gap_eV": {"r²SCAN+rVV10": 4.58, "r²SCAN": 4.58, "PBEsol": 4.03, "LDA": 4.06, "HSE06": 5.72}, "last_filled_and_first_empty_levels'_shifts_from_the_polar_phase_eV": {"HSE06": [0.0, 0.0]}}}, "r²SCAN+rVV10_structure_of_the_polar_phase": {"cell_A": [[10.499, 0.003, 0.001], [-0.002, 10.082, 0.001], [-0.002, 0.003, 10.127]], "fractional_positions": {"Hf": "0.0159 0.0089 0.0001; 0.0159 0.0094 0.4998; 0.9835 0.2406 0.7494; 0.0161 0.5090 0.5006; 0.9841 0.7411 0.2505; 0.2662 0.2419 0.5001; 0.2660 0.7411 0.4998; 0.4839 0.2417 0.2505; 0.4842 0.2416 0.7503; 0.5164 0.5087 0.0003; 0.5161 0.5086 0.5002; 0.4841 0.7405 0.2501; 0.7338 0.0096 0.7502; 0.7659 0.2407 0.9996; 0.7659 0.2412 0.5003; 0.7661 0.7417 0.0006", "Zr": "0.9844 0.2415 0.2504; 0.0145 0.5085 0.9995; 0.9839 0.7425 0.7501; 0.2343 0.0078 0.2503; 0.2340 0.0091 0.7491; 0.2658 0.2417 0.9997; 0.2346 0.5086 0.2504; 0.2344 0.5081 0.7494; 0.2652 0.7411 0.9998; 0.5158 0.0086 0.9999; 0.5153 0.0092 0.4994; 0.4849 0.7412 0.7498; 0.7345 0.0085 0.2496; 0.7341 0.5081 0.2502; 0.7343 0.5076 0.7502; 0.7660 0.7421 0.4999", "O": "0.1331 0.1434 0.1250; 0.1168 0.1448 0.3763; 0.1324 0.1462 0.6247; 0.1150 0.1448 0.8749; 0.0655 0.4106 0.1815; 0.1826 0.4105 0.4328; 0.0644 0.4105 0.6815; 0.1837 0.4109 0.9319; 0.1327 0.6450 0.1264; 0.1164 0.6456 0.3761; 0.1337 0.6447 0.6245; 0.1162 0.6446 0.8754; 0.0653 0.9098 0.1806; 0.1836 0.9107 0.4330; 0.0647 0.9120 0.6802; 0.1831 0.9113 0.9313; 0.3842 0.1061 0.1259; 0.3664 0.1074 0.3753; 0.3833 0.1072 0.6250; 0.3670 0.1064 0.8746; 0.3160 0.3388 0.1820; 0.4327 0.3410 0.4305; 0.3157 0.3386 0.6808; 0.4343 0.3406 0.9298; 0.3843 0.6052 0.1252; 0.3670 0.6062 0.3756; 0.3835 0.6056 0.6241; 0.3672 0.6048 0.8756; 0.3165 0.8385 0.1822; 0.4335 0.8395 0.4304; 0.3152 0.8393 0.6799; 0.4332 0.8400 0.9309; 0.6334 0.1460 0.1254; 0.6167 0.1468 0.3756; 0.6336 0.1457 0.6259; 0.6174 0.1456 0.8749; 0.5648 0.4107 0.1811; 0.6830 0.4105 0.4327; 0.5646 0.4104 0.6809; 0.6834 0.4101 0.9328; 0.6330 0.6453 0.1254; 0.6155 0.6447 0.3755; 0.6333 0.6438 0.6253; 0.6166 0.6446 0.8767; 0.5657 0.9101 0.1822; 0.6839 0.9116 0.4320; 0.5659 0.9119 0.6824; 0.6845 0.9105 0.9309; 0.8834 0.1054 0.1241; 0.8667 0.1060 0.3761; 0.8829 0.1049 0.6250; 0.8664 0.1049 0.8749; 0.8155 0.3394 0.1793; 0.9322 0.3408 0.4320; 0.8153 0.3378 0.6813; 0.9329 0.3390 0.9295; 0.8833 0.6067 0.1256; 0.8678 0.6057 0.3756; 0.8839 0.6052 0.6254; 0.8653 0.6068 0.8760; 0.8158 0.8386 0.1816; 0.9342 0.8411 0.4299; 0.8152 0.8403 0.6818; 0.9334 0.8400 0.9329"}}, "notes_on_the_results": {"doubts": ["The cell that is listed as the monoclinic phase is strongly distorted, and lies 31% of the way to the tetragonal phase."]}, "run_times": ["one phase's search with PET-MAD, and its r²SCAN+rVV10 relaxations in our DFT code, 5 runs (96 atoms): 59 to 85 s each on 4 vCPUs (AMD EPYC).", "tighter r²SCAN+rVV10 relaxations of the phases in our DFT code, 6 runs (96 atoms): 81 to 133 s each on 8 vCPUs (AMD EPYC, Intel Xeon).", "one phase's r²SCAN+rVV10 relaxations in our DFT code as a clamped film, with starts and steps from PET-MAD, 6 runs (96 atoms): 72 to 293 s each on 4 vCPUs (AMD EPYC).", "r²SCAN+rVV10 single points in our DFT code, with a search for lower electronic states and Bader charges (96 atoms): 948 s on 16 vCPUs (AMD EPYC).", "the phases, bands and saddle relaxed again in r²SCAN, in our DFT code, with steps from PET-MAD (96 atoms): 1,131 s on 8 vCPUs (AMD EPYC).", "tighter r²SCAN relaxations of the phases in our DFT code (96 atoms): 454 s on 8 vCPUs (Intel Xeon).", "r²SCAN single points in our DFT code, with a search for lower electronic states (96 atoms): 391 s on 16 vCPUs (AMD EPYC).", "the phases, bands and saddle relaxed again in PBEsol, in our DFT code, with steps from PET-MAD (96 atoms): 819 s on 8 vCPUs (AMD EPYC).", "tighter PBEsol relaxations of the phases in our DFT code (96 atoms): 149 s on 8 vCPUs (AMD EPYC).", "PBEsol single points in our DFT code, with a search for lower electronic states (96 atoms): 93 s on 16 vCPUs (AMD EPYC).", "the phases, bands and saddle relaxed again in LDA, in our DFT code, with steps from PET-MAD (96 atoms): 1,145 s on 8 vCPUs (AMD EPYC).", "tighter LDA relaxations of the phases in our DFT code (96 atoms): 324 s on 8 vCPUs (Intel Xeon).", "LDA single points in our DFT code, with a search for lower electronic states (96 atoms): 71 s on 16 vCPUs (AMD EPYC).", "HSE06 single points in our DFT code, with a search for lower electronic states (96 atoms): 85 s on one H200.", "r²SCAN+rVV10 single points in our DFT code, with a search for lower electronic states (96 atoms): 177 s on 16 vCPUs (AMD EPYC).", "HSE06 single points in our DFT code, with a search for lower electronic states (96 atoms): 60 s on one H100."]}